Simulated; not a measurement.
{"formula": "GdBi2O4Br", "space_group": "P4/mmm", "property": "magnetic ground state among collinear orders", "method": {"name": "r²SCAN", "program": "dft", "known_error": "On compounds whose moments are Gd's in our tests, it told rightly whether a magnet has a net moment or is an antiferromagnet in 74 of 88, and gave a net moment to 14 of the 68 antiferromagnets. Its competing phases and elements may have used one too. Put on one zero, their energies agreed within 0.13 meV per atom in nine of ten, but about one magnetic run in fifty ended in another state."}, "notes": ["The moments are spins alone, and a site's is that within a sphere whose radius is about 0.4 of its atom's shortest bond.", "The values with spin–orbit coupling rest on a further run, with no atom moved and the spins started along c. All the others leave it out.", "The gap in r²SCAN is typically 20 to 30% too narrow, by our tests.", "With spin–orbit coupling a gap in r²SCAN is usually too narrow, so it needn't be nearer the real one than the gap without."], "caution": "Some of these results are doubtful; see the notes after them.", "structure": {"cell": {"a": 3.904, "c": 9.291}, "sites": [["Gd", "1a", 0, 0, 0], ["Bi", "2h", 0.5, 0.5, 0.2694], ["O", "4i", 0, 0.5, 0.152], ["Br", "1b", 0, 0, 0.5]], "relaxed_in": "r²SCAN", "starting_structure": "a measured one from the Crystallography Open Database"}, "values": {"magnetic_order": "antiferromagnetic", "kind_of_order_is_decided_in_this_method": true, "net_moment_μB_per_formula_unit": 0.0, "site_moments_μB": {"Gd": [6.89, -6.89]}, "with_spin_orbit": {"sizes_of_spin_moments_μB": {"Gd": 6.86}}, "without_it_on_the_same_k_points": {"sizes_of_spin_moments_μB": {"Gd": 6.89}}, "list_of_orders": [{"order": "the ground state's order (spins opposed in all of the Gd–Gd pairs at 3.90 Å and all at 9.29 Å)", "energy_meV_per_magnetic_atom": -0.7}, {"order": "spins opposed in all of the Gd–Gd pairs at 3.90 Å and none at 9.29 Å", "energy_meV_per_magnetic_atom": -0.7}, {"order": "spins opposed in half of the Gd–Gd pairs at 3.90 Å and all at 9.29 Å", "energy_meV_per_magnetic_atom": -0.6}, {"order": "spins opposed in half of the Gd–Gd pairs at 3.90 Å and none at 9.29 Å", "energy_meV_per_magnetic_atom": -0.6}, {"order": "parallel spins", "energy_meV_per_magnetic_atom": 0}]}, "ground_state": {"method": "r²SCAN", "program": "dft", "energy_above_hull_meV_per_atom": 0}, "notes_on_the_results": {"notes": ["By their coarse meshes of k-points, the list's energies can be several meV off.", "The lowest orders that were compared lie within 1 meV per magnetic atom of each other, so in this method the crystal would order only below about 10 K, if at all, unless other pairs of spins couple more strongly.", "Spins are opposed in all of the Gd–Gd pairs at 3.90 Å and in none at 5.52 Å. The spins form alternating (111) layers, 2.6 Å apart.", "This is the lowest state found from six collinear starts. The list's distances and energies, per Gd, are from rougher runs with fewer k-points, on the structure relaxed from parallel spins. With the full k-points, and relaxed only where that promised a gain, this state lies 0.7 meV per Gd below parallel spins. Relaxing this order promised next to no gain, so its structure is the one to which the parallel start relaxed. The list leaves out further states, from 0.0 up."]}}